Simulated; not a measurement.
{"material": "A free film of monoclinic (P2₁/c) ZrO2 with (010) faces, 6 layers of cations thick, at its crystal's own lattice, with 1 × (HF taken up) on each face of the cell", "series": ["A free film of monoclinic (P2₁/c) ZrO2 with (010) faces, 6 layers of cations thick, at its crystal's own lattice, with both faces ended alike. What changes is the ending.", "A free film of ZrO2 with faces that come from the fluorite cube's {100}, 6 layers of cations thick, at its crystal's own lattice, with 1 × (HF taken up) on each face of the cell. What changes is the phase and its face.", "A free film of a compound in the phase monoclinic (P2₁/c) with (010) faces, 6 layers of cations thick, at its crystal's own lattice, with 1 × (HF taken up) on each face of the cell. What changes is the compound.", "A free film of monoclinic (P2₁/c) ZrO2 with (010) faces, 6 layers of cations thick, at its crystal's own lattice, with n × (HF taken up) on each face of the cell. What changes is the number n."], "method": "Plane-wave PAW DFT in VASP 6.6.1, with static nuclei and a 600 eV cutoff, on a neutral periodic film of Zr12O24F2H2 with 14 Å of vacuum and a dipole correction. It was cut from the crystal's r²SCAN+rVV10 structure (indexed on a cell of 5.130, 5.234 and 5.291 Å at 90.0°, 99.1° and 90.0°), with a face of 5.130 × 5.291 Å at 80.9°. Energies are on a 2×2 k-mesh that is shifted off Γ. Levels are on a 2×2 one with Γ, which can miss a band's edge, and so are HSE06's energies, as differences from r²SCAN+rVV10's. One-shot HSE06 is HSE06's energy and levels on r²SCAN+rVV10's orbitals, without self-consistency. There is no vibrational energy, substrate or electrode. The learned potential PET-MAD, with an electrostatic term of ours, relaxed 423 arrangements of a face on 1 cut of the crystal, with the inside held, and then 44 whole films. With its steps, r²SCAN+rVV10 relaxed 3 structures, and this is the lowest that keeps the phase. The others ended +0.10 and +0.10 eV from it. No larger cell was searched, and no other phase unless the film fell into it. Every atom was free, with no symmetry. The other functionals' values are single points on that structure and on its crystal's. By our own marks, a film keeps its phase if at most a twentieth of its middle layers' bonds break, as few are new, and as vectors they lie within 0.42 Å of the crystal's on average. A bond that moves by over 1.2 Å counts as broken.", "known_errors": ["We have no measured energy for this sort of ending.", "The crystals' ionisation energies in HSE06, one-shot or self-consistent, against 9 from photoemission on oxides and GaN: 7% off on average (our mark is 10%), and 3 are too large in size; the changes between them are 71% off (mark 50%), and 24 of 27 go the right way. This missed our marks.", "A search with twice the effort, from another seed, found a lower form, by over 0.02 J/m², in 3 of 34 films with an ending or moved ions that keep their phase. The largest gain was 0.09 J/m², or 8% of their mean surface energy.", "The records give the forms so found, but a film with no such start may have missed as much.", "With hydrogen on the faces, the levels depend on which of several nearly tied arrangements is lowest. In 33 of our first 94 watered films with several forms, those within 0.1 eV of each other differed by over 0.5 eV in the vacuum's step, and by up to 1.9 eV, or 30% of an ionisation energy.", "In PBEsol, Quantum ESPRESSO's energies for each area differ from VASP's by 1.1% on average, in 82 of our bare films.", "On average over the 319 of our bare ZrO2 films that had both, one-shot HSE06 differs from self-consistent HSE06 by 0.2% in the energy for each area, +0.05 eV (+0.6%) in the ionisation energy and +0.12 eV (+2.4%) in the gap."], "thickness_at_the_crystal's_density_nm": 1.57, "r²SCAN+rVV10_phase": "Of the 42 bonds that its middle has as cut, it has broken 0, and it has made 0 new. As vectors they lie 0.03 Å from the crystal's. The coordination there is 6.7. So it keeps its phase.", "energies": {"about": "The film's energy over that of its crystal and the gases, for the area of its two faces, so it's their mean. The cell takes up 2 HF, as free molecules at 0 K.", "surface_energy_J_per_m2": {"r²SCAN+rVV10": 0.429, "r²SCAN": 0.273, "PBEsol": 0.285, "LDA": 0.295, "one-shot HSE06": 0.286, "HSE06": 0.283, "spread_as_percent_of_the_main_value": 36}, "the_compound's_usual_phase": "monoclinic (P2₁/c)", "the_film's_energy_over_that_phase's_crystal_and_the_gases_meV_per_cation": {"r²SCAN+rVV10": 119.7, "r²SCAN": 76.1, "PBEsol": 79.6, "LDA": 82.4, "one-shot HSE06": 79.6, "HSE06": 78.8}, "coverage": "3.73 × (HF taken up) per nm²", "energy_of_the_change_from_the_bare_film_eV": {"for": "each (HF taken up)", "r²SCAN+rVV10": -1.961, "r²SCAN": -1.864, "PBEsol": -1.749, "LDA": -2.149, "one-shot HSE06": -1.689, "HSE06": -1.696, "methods_agree_on_the_sign": "yes"}}, "r²SCAN+rVV10_stress": {"about": "The film's stress beyond its crystal's, as the mean of its two faces. It's positive where a face would shrink, and x is along the cell's first axis.", "surface_stress_N_per_m": {"xx": 0.88, "yy": 1.68, "xy": -1.4}}, "levels_eV": {"the_top's_vacuum_over_the_bottom's": {"r²SCAN+rVV10": 0.0, "r²SCAN": 0.0, "PBEsol": 0.0, "LDA": 0.0, "HSE06": 0.0}, "about_the_edges": "Against the vacuum beside each face. The film's own edges are its last filled and first empty levels, wherever in the film they lie. The crystal's edges are those of the bulk, placed by the mean potential at the middle layers' cations, so they leave out surface states and confinement.", "the_film's_own_edges": {"r²SCAN+rVV10": {"top": {"ionisation_energy": 7.88, "electron_affinity": 3.53}, "bottom": {"ionisation_energy": 7.88, "electron_affinity": 3.52}, "gap": 4.35}, "one-shot HSE06": {"top": {"ionisation_energy": 8.63, "electron_affinity": 3.09}, "bottom": {"ionisation_energy": 8.63, "electron_affinity": 3.08}, "gap": 5.55}, "HSE06": {"top": {"ionisation_energy": 8.64, "electron_affinity": 3.19}, "bottom": {"ionisation_energy": 8.64, "electron_affinity": 3.19}, "gap": 5.45}}, "the_crystal's_edges": {"r²SCAN+rVV10": {"top": {"ionisation_energy": 7.84, "electron_affinity": 3.69}, "bottom": {"ionisation_energy": 7.83, "electron_affinity": 3.69}, "gap": 4.14}, "one-shot HSE06": {"top": {"ionisation_energy": 8.57, "electron_affinity": 3.26}, "bottom": {"ionisation_energy": 8.56, "electron_affinity": 3.25}, "gap": 5.31}, "HSE06": {"top": {"ionisation_energy": 8.59, "electron_affinity": 3.37}, "bottom": {"ionisation_energy": 8.58, "electron_affinity": 3.36}, "gap": 5.22}}, "change_in_the_crystal's_ionisation_energy_from_the_bare_film_as_the_faces'_mean": {"r²SCAN+rVV10": -0.25, "one-shot HSE06": -0.24, "HSE06": -0.24, "methods_agree_on_the_sign": "yes"}}, "r²SCAN+rVV10_structure": {"about": "Coordinations are Hoppe's effective ones, with their weighted bond lengths. An anion's charge is Bader's, with its hydrogens'. A face's anions are those down to 1.2 Å under its outer layer of cations.", "space_group_within_0.05_A": "Pc", "its_cut_leaves_two_like_faces": true, "the_crystal": {"coordination": 6.7, "bond_A": 2.143, "bader_charge_e": 2.67, "anions": ["4 O on 3 cations at 2.10 Å, -1.31 e", "4 O on 4 cations at 2.21 Å, -1.36 e"]}, "layers_of_cations_from_the_top": {"coordination": [6.1, 6.7, 6.7, 6.7, 6.7, 6.1], "bond_A": [2.117, 2.141, 2.144, 2.144, 2.141, 2.117], "bader_charge_e": [2.68, 2.67, 2.67, 2.67, 2.67, 2.68]}, "spacings_between_them_A": [2.618, 2.626, 2.614, 2.626, 2.619], "their_changes_from_the_crystal's_percent": [0.1, 0.4, -0.1, 0.4, 0.1], "each_face's_anions_and_any_foreign_ones_inside": {"top": ["1 F on 2 cations at 2.12 Å, -0.76 e", "1 O on 2 cations at 2.01 Å, -1.23 e", "1 O on 3 cations at 2.15 Å, -1.32 e", "1 OH on 2 cations at 2.17 Å, -0.68 e"], "bottom": ["1 F on 2 cations at 2.12 Å, -0.76 e", "1 O on 2 cations at 2.01 Å, -1.23 e", "1 O on 3 cations at 2.15 Å, -1.32 e", "1 OH on 2 cations at 2.17 Å, -0.68 e"]}, "cell_A": [[5.13, 0.0, 0.0], [0.84, 5.224, 0.0], [0.0, 0.0, 29.8]], "fractional_positions": {"H": "0.1571 0.2604 0.7657; 0.1571 0.7602 0.2343", "F": "0.5562 0.9670 0.7604; 0.5562 0.4667 0.2396", "O": "0.4424 0.4757 0.7549; 0.0472 0.1442 0.7530; 0.9167 0.8221 0.6964; 0.4451 0.0292 0.6757; 0.4481 0.5331 0.6725; 0.9266 0.3337 0.6616; 0.0736 0.6637 0.6040; 0.5507 0.9841 0.5904; 0.5534 0.4840 0.5853; 0.0731 0.1642 0.5717; 0.9266 0.8359 0.5165; 0.4477 0.5220 0.5007; 0.4477 0.0220 0.4993; 0.9266 0.3359 0.4835; 0.0731 0.6641 0.4283; 0.5534 0.9839 0.4147; 0.5507 0.4840 0.4096; 0.0736 0.1637 0.3960; 0.9266 0.8335 0.3384; 0.4480 0.0329 0.3275; 0.4451 0.5290 0.3243; 0.9167 0.3219 0.3036; 0.0472 0.6440 0.2470; 0.4424 0.9754 0.2451", "Zr": "0.2810 0.7939 0.7241; 0.6934 0.2325 0.7156; 0.7301 0.7142 0.6395; 0.2729 0.2944 0.6245; 0.2797 0.7921 0.5511; 0.7241 0.2123 0.5366; 0.7242 0.7123 0.4634; 0.2797 0.2920 0.4489; 0.2729 0.7943 0.3755; 0.7301 0.2141 0.3605; 0.6934 0.7323 0.2844; 0.2810 0.2937 0.2759"}}, "run_times": ["a crystal's r²SCAN+rVV10 relaxation in VASP, with steps from PET-MAD (12 atoms): 274 s on 16 vCPUs (AMD EPYC).", "a search of the faces with the learned potential PET-MAD, 5 runs (36 to 40 atoms): 97 to 204 s each on 16 vCPUs (AMD EPYC, Intel Xeon).", "a film's r²SCAN+rVV10 relaxation in VASP, with steps from PET-MAD, 5 runs (36 to 40 atoms): 477 to 2,306 s each on 16 vCPUs (AMD EPYC, Intel Xeon).", "relaxations with the learned potential PET-MAD, 3 runs (36 to 40 atoms): 31 to 37 s each on 8 vCPUs (AMD EPYC, Intel Xeon).", "a film's single points in VASP, in r²SCAN+rVV10, r²SCAN, PBEsol and the LDA, with Bader's charges by critic2, 2 runs (36 to 40 atoms): 552 to 588 s each on 16 vCPUs (AMD EPYC).", "a film's one-shot HSE06 single point in VASP, after one in r²SCAN+rVV10, 2 runs (36 to 40 atoms): 327 to 405 s each on 16 vCPUs (AMD EPYC).", "a film's HSE06 single point in VASP, after one in r²SCAN+rVV10, 2 runs (36 to 40 atoms): 2,090 to 3,518 s each on 32 vCPUs (AMD EPYC).", "a crystal's single points in VASP, in r²SCAN+rVV10, r²SCAN, PBEsol and the LDA, with Bader's charges by critic2 (12 atoms): 173 s on 8 vCPUs (AMD EPYC).", "a crystal's one-shot HSE06 single point in VASP, after one in r²SCAN+rVV10, 2 runs (12 atoms): 112 to 197 s each on 8 vCPUs (AMD EPYC).", "a crystal's HSE06 single point in VASP, after one in r²SCAN+rVV10 (12 atoms): 1,066 s on 16 vCPUs (AMD EPYC).", "a crystal's single points in VASP, in r²SCAN+rVV10, r²SCAN, PBEsol and the LDA, with Bader's charges by critic2 (12 atoms): 179 s on 16 vCPUs (AMD EPYC).", "a crystal's HSE06 single point in VASP, after one in r²SCAN+rVV10 (12 atoms): 1,148 s on 32 vCPUs (AMD EPYC).", "a molecule's r²SCAN+rVV10 relaxation in VASP, and its single points in the other functionals (2 atoms): 496 s on 16 vCPUs (AMD EPYC)."]}